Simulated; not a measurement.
{"film": "amorphous In–Zn oxide (In:Zn = 1:3)", "defect": "one added H", "method": "Plane-wave PAW DFT in VASP 6.6.1, with the potentials In_d, Ga_d_GW, Zn, O and H, at 450 eV, in a periodic amorphous cell of about 72 metal atoms, made self-consistent at the one k-point (¼, ¼, ¼). Each run begins with a rough one in PBEsol, which in a charged cell gives a BRMIX warning, as it starts from neutral atoms. Every run is a single point at a structure that r²SCAN relaxed in our DFT code, in a cell that a learned potential had quenched. A defect's structure is a minimum from a search about one site. It needn't be the lowest there, nor its charge the stable one. The cell has one defect for about 100 O, and a uniform background cancels any charge. Its O are matched to the perfect film's by the least movement, which also names any vacant site, and a distance from the defect is from the nearest of that site and its H. The O K edge is the absorption of X-rays by one O's 1s electron, in the dipole approximation, as the mean of three polarisations. The cell is made self-consistent, without spin, with a whole 1s electron or half of one taken from that O and from the cell, in the meta-GGA r²SCAN or LAK. With that density held, the empty levels are found at four special k-points. A line's energy is its level, plus the cost in total energy of the whole hole in the same functional, plus one constant for each method, which puts crystalline ZnO's highest peak at 537.6 eV, the median of seven published spectra, which span 1.1 eV. Lines are Gaussians, 1 eV wide at half height, and there are no vibrations or excitations of a second electron. Everything is for 528 to 548 eV. The edge is where the cross-section first reaches 0.25 Mb, the mean energy is weighted by it, and a peak is a maximum that stands out by 3% of the highest. An initial-state shift is the depth of r²SCAN's 1s level with no hole, less the mean in the perfect cell. For that, the levels of the half of the atoms that lie furthest from the defect are aligned with the perfect cell's. The O is the hydroxyl's, or at a vacancy the one within 4 Å whose level the vacancy changes most, up or down. It's compared with the O at the same site of the perfect film. A film's spectrum would be the mean over all its O. The initial-state shifts aren't corrected for the charged defect's periodic images or background. In, Ga and Zn count as bonded to O within 2.65, 2.35 and 2.5 Å, and to H within 2.45, 2.2 and 2.25, and H to O within 1.3.", "film's_making": "The film is modelled by 7 cubic, periodic and stoichiometric cells of 153 atoms, with no surface and no hydrogen of their own. A learned potential cooled each from a melt, at 30 K/ps from 1,900 to 700 K, at no pressure. Most compositions were cooled more slowly, but those like this one then tend to crystallise. 3 more of this film's cells were dropped for beginning to crystallise. r²SCAN relaxed the cells to zero pressure, though a cube keeps a shear stress of about 1 GPa, and aged them: it put a vacancy (neutral, and +2) or a proton at each O, or a hydride beside each metal atom, relaxed, undid that and relaxed again, and kept any form that was over 0.04 eV lower with no O–O or metal–metal bond. A wider search can still find lower ones. A sputtered or ALD film isn't made so, and its structure may differ.", "known_errors": "At three sites in r²SCAN with a whole hole, a 3×3×3 mesh in place of the four k-points changed the cross-section by 1% on average, and moved the edge and peaks by at most 0.1 eV, though a faint peak can come or go. No larger cell was tried, and no second code has repeated a spectrum.", "lab_check": "Six measured peaks of crystalline β-Ga₂O₃, In₂O₃ and Mg(OH)₂ were compared with our nearest ones. On the scale that we had fixed beforehand, from the highest peaks of ZnO and MgO, r²SCAN's with a whole hole were 1.0 eV off on average, or 30% of the peaks' spacing, which misses our bar of 15%. That matched different peaks of MgO, so after seeing the spectra we set the scale here on ZnO alone. On it the miss is 0.5 eV (15%) with a whole hole in either functional, which is no fresh test. Half a hole does as well on the oxides, but gives no separate first peak in the hydroxide. The heights weren't checked, and we found no measured spectrum of a film like these or of a defect.", "series": "O K edges: added H atoms in amorphous In–Zn oxide (In:Zn = 1:3)", "cell": {"name": "cell 6, site 74", "atoms_with_no_defect": "In18 Zn54 O81", "side_Å": 12.46, "film's_density_g/cm³": 6.03}, "charge": "+1", "hydrogen_is": "a hydroxyl", "atoms_within_4_Å_of_the_defect_or_described_below,_by_their_numbers_in_this_cell,_xyz_in_Å": "H 153: 0.00 0.00 0.00; O 85: 0.46 0.87 -0.12; O 151: -0.76 -1.57 0.57; Zn 68: 0.38 1.45 1.81; O 145: -1.64 -0.02 -1.77; Zn 34: -0.63 1.64 -1.69; Zn 65: -2.46 -0.73 -0.18; Zn 47: 0.82 -2.45 -0.14; In 15: 2.06 0.41 -1.56; O 137: 1.31 -1.54 -1.93; O 74: -1.37 0.78 2.55; Zn 50: -0.49 -1.38 -2.67; In 9: -0.75 -1.33 2.66; O 139: 1.24 -0.03 2.85; O 143: 3.33 0.12 0.18; O 75: 0.87 1.64 -2.98; O 124: -3.64 0.65 0.61; O 129: -1.86 2.99 -1.35; O 79: 1.40 3.10 1.73; Zn 32: 3.12 0.14 2.22; O 115: 2.54 -2.91 0.52", "O": "atom 85", "is": "a hydroxyl's O", "neighbours_(and_how_many_O_each_metal_has)": "Zn at 2.02 Å (4 O), Zn at 2.06 Å (4 O), In at 2.20 Å (5 O); H at 0.990 Å", "from_the_defect_Å": 0.99, "in_the_perfect_film": "Zn at 1.95 Å (4 O), Zn at 1.96 Å (4 O), In at 2.10 Å (5 O), Zn at 2.14 Å (4 O)", "moved_from_there_Å": 0.79, "initial-state_shift_in_r²SCAN_eV": 1.12, "of_which_the_change_from_the_perfect_film_eV": 1.11, "absorption_in_the_perfect_film": {"cross-section_in_Mb_at_every_0.5_eV_from_528_eV": {"r²SCAN, whole hole": "0.00 0.00 0.00 0.00 0.00 0.03 0.08 0.19 0.34 0.52 0.67 0.72 0.75 0.81 0.88 0.88 0.85 0.88 0.87 0.78 0.73 0.65 0.61 0.64 0.62 0.55 0.48 0.42 0.42 0.43 0.42 0.38 0.35 0.33 0.33 0.32 0.34 0.32 0.30 0.32 0.34", "r²SCAN, half a hole": "0.00 0.00 0.00 0.00 0.02 0.07 0.14 0.24 0.38 0.54 0.63 0.67 0.73 0.85 0.92 0.89 0.92 1.02 1.02 1.00 0.89 0.78 0.80 0.82 0.79 0.72 0.61 0.56 0.56 0.54 0.49 0.43 0.40 0.40 0.40 0.41 0.38 0.35 0.35 0.37 0.40", "LAK, whole hole": "0.00 0.00 0.00 0.00 0.01 0.03 0.09 0.21 0.36 0.55 0.70 0.73 0.74 0.80 0.85 0.84 0.82 0.86 0.84 0.75 0.71 0.61 0.57 0.61 0.59 0.52 0.45 0.39 0.39 0.40 0.40 0.37 0.34 0.33 0.32 0.31 0.33 0.31 0.30 0.32 0.35"}, "peaks_in_eV_(and_Mb)": {"r²SCAN, whole hole": "535.1 (0.89), 536.7 (0.89), 539.6 (0.64)", "r²SCAN, half a hole": "536.7 (1.03), 539.4 (0.83)", "LAK, whole hole": "535.1 (0.85), 536.7 (0.87), 539.6 (0.62)"}, "edge_eV": {"r²SCAN, whole hole": 531.72, "r²SCAN, half a hole": 531.53, "LAK, whole hole": 531.65}, "mean_energy_eV": {"r²SCAN, whole hole": 538.47, "r²SCAN, half a hole": 538.68, "LAK, whole hole": 538.4}}, "absorption_with_the_defect": {"cross-section_in_Mb_at_every_0.5_eV_from_528_eV": {"r²SCAN, whole hole": "0.00 0.00 0.00 0.00 0.00 0.00 0.00 0.00 0.01 0.05 0.13 0.24 0.37 0.51 0.61 0.71 0.81 0.93 1.05 1.18 1.42 1.59 1.44 1.21 1.00 0.77 0.61 0.52 0.46 0.41 0.36 0.36 0.37 0.35 0.33 0.34 0.36 0.35 0.34 0.32 0.29", "r²SCAN, half a hole": "0.00 0.00 0.00 0.00 0.00 0.00 0.00 0.01 0.04 0.09 0.17 0.27 0.37 0.43 0.47 0.50 0.59 0.71 0.74 0.74 0.97 1.23 1.42 1.66 1.73 1.49 1.11 0.87 0.75 0.62 0.55 0.53 0.48 0.45 0.45 0.46 0.45 0.43 0.41 0.37 0.33", "LAK, whole hole": "0.00 0.00 0.00 0.00 0.00 0.00 0.00 0.00 0.01 0.04 0.11 0.22 0.35 0.50 0.61 0.72 0.82 0.91 1.02 1.17 1.42 1.58 1.42 1.17 0.98 0.76 0.60 0.51 0.45 0.40 0.35 0.34 0.36 0.36 0.34 0.34 0.36 0.36 0.34 0.32 0.29"}, "peaks_in_eV_(and_Mb)": {"r²SCAN, whole hole": "538.5 (1.59)", "r²SCAN, half a hole": "539.8 (1.74)", "LAK, whole hole": "538.5 (1.58)"}, "edge_eV": {"r²SCAN, whole hole": 533.53, "r²SCAN, half a hole": 533.41, "LAK, whole hole": 533.61}, "mean_energy_eV": {"r²SCAN, whole hole": 539.44, "r²SCAN, half a hole": 540.13, "LAK, whole hole": 539.46}}, "change_from_the_perfect_film_eV": {"edge": {"r²SCAN, whole hole": 1.81, "r²SCAN, half a hole": 1.88, "LAK, whole hole": 1.96}, "mean energy": {"r²SCAN, whole hole": 0.97, "r²SCAN, half a hole": 1.46, "LAK, whole hole": 1.06}}, "run_times": ["r²SCAN ground state, with core levels and field gradients, in VASP, 2 runs (153 to 154 atoms): 536 to 588 s each on 16 vCPUs (Intel Xeon).", "r²SCAN single point with a core hole, and its absorption at that density, in VASP, 2 runs (153 to 154 atoms): 1,662 to 1,699 s each on 16 vCPUs (AMD EPYC).", "r²SCAN single point with half a core hole, and its absorption at that density, in VASP, 2 runs (153 to 154 atoms): 1,123 to 1,780 s each on 16 vCPUs (AMD EPYC).", "LAK single point with a core hole, and its absorption at that density, in VASP, 2 runs (153 to 154 atoms): 1,545 to 2,037 s each on 16 vCPUs (AMD EPYC, Intel Xeon).", "LAK ground state, with core levels and field gradients, in VASP, 2 runs (153 to 154 atoms): 590 to 790 s each on 16 vCPUs (AMD EPYC)."]}